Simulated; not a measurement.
{"formula": "Rb2Sr2NpO6", "space_group": "C2/m", "property": "magnetic ground state among collinear orders", "method": {"name": "r²SCAN", "program": "dft", "known_error": "On compounds of Ce, Yb and the actinides in our tests, it told rightly whether a magnet has a net moment or is an antiferromagnet in 29 of 41, and gave moments to 30 of 43 that have no magnetic order."}, "notes": ["The moments are spins alone, and a site's is that within a sphere whose radius is about 0.4 of its atom's shortest bond.", "A label such as O1 counts that element's sites, in the structure's order.", "The values with spin–orbit coupling rest on a further run, with no atom moved and the spins started along c. All the others leave it out. A small change in an actinide's spin doesn't show that the coupling matters little.", "A partly filled 5f shell has several states in r²SCAN, and a calculation can end in one that is up to 0.1 eV per atom above the lowest, with another gap and another ranking of the magnetic orders.", "The moments on neptunium are the spins alone, without the orbital moment, which opposes the spin and is usually as large or larger. The real moments on neptunium, and their order, may be quite different, or they may vanish.", "r²SCAN puts the filled 5f levels of neptunium too high and the empty ones too low, so the real gap may be much wider than r²SCAN's, as it was by 1.5 to 2 eV in our tests of three dioxides.", "With spin–orbit coupling a gap in r²SCAN is usually too narrow, so it needn't be nearer the real one than the gap without."], "caution": "Some of these results are doubtful; see the notes after them.", "values": {"magnetic_order": "ferromagnetic", "kind_of_order_is_decided_in_this_method": false, "net_moment_μB_per_formula_unit": 1.0, "magnetisation_T": 0.053, "site_moments_μB": {"Np": 1.03, "O1": -0.04, "O2": -0.04}, "with_spin_orbit": {"sizes_of_spin_moments_μB": {"Np": 0.95}, "net_spin_moment_μB_per_formula_unit": 0.95}, "without_it_on_the_same_k_points": {"sizes_of_spin_moments_μB": {"Np": 1.03}, "net_spin_moment_μB_per_formula_unit": 1.0}, "list_of_orders": [{"order": "spins opposed in none of the Np–Np pairs at 6.19 Å and all at 6.87 Å", "energy_meV_per_magnetic_atom": 0.0}, {"order": "parallel spins", "energy_meV_per_magnetic_atom": 0}, {"order": "spins opposed in half of the Np–Np pairs at 6.19 Å and none at 6.87 Å", "energy_meV_per_magnetic_atom": 0.1}, {"order": "spins opposed in all of the Np–Np pairs at 6.19 Å and none at 6.87 Å", "energy_meV_per_magnetic_atom": 0.1}]}, "structure": {"cell": {"a": 6.321, "b": 10.644, "c": 6.867, "beta": 107.45}, "sites": [["Rb", "4g", 0, 0.1709, 0], ["Sr", "4h", 0, 0.337, 0.5], ["Np", "2c", 0, 0, 0.5], ["O", "4i", 0.2162, 0, 0.3245], ["O", "8j", 0.1939, 0.1447, 0.6698]], "relaxed_in": "r²SCAN", "starting_structure": "a calculated one from the Alexandria database"}, "ground_state": {"method": "r²SCAN", "program": "dft", "energy_above_hull_meV_per_atom": 13}, "notes_on_the_results": {"notes": ["By their coarse meshes of k-points, the list's energies can be several meV off.", "The lowest orders that were compared lie within 1 meV per magnetic atom of each other, so in this method the crystal would order only below about 10 K, if at all, unless other pairs of spins couple more strongly.", "The magnetic order is undecided, since the lowest states are too close to rank with confidence. One of them has opposed spins and no net moment, and the values are for another.", "This is the lowest state found from seven collinear starts. The list's distances and energies, per Np, are from rougher runs with fewer k-points, on the structure relaxed from parallel spins. With the full k-points, and relaxed only where that promised a gain, the best other state lies within 0.1 meV per Np of it. The list leaves out further states, from +0.1 up."]}}